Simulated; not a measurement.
{"fragment": "SiH3CH3", "formula": "SiCH6", "covered_by": "PF3*, 7 in the cell, or 4.4 a nm²", "face": "MnP-type RhSi(011)", "about": "Part of a network of reactions for the thermal atomic layer deposition of RhSi on itself. The slab was cut from the crystal at rev-vdW-DF2's lattice (a = 5.570, b = 3.107, c = 6.393 Å), and is 7.0 Å thick, with its lowest 50% of atoms held and Si outermost. In rev-vdW-DF2 it had the lowest surface energy of 38 endings of 9 low-index faces that aren't polar, each in its smallest cell, at chemical potentials midway between those of the film's equilibria with its two neighbouring solids. In rev-vdW-DF2's tests of this slab with Cl, CO and an adatom, a finer k-mesh than the energies' moved an energy of adsorption by up to 0.02 eV (1.2%), and more held layers by 0.05 eV (3.8%), where the percentages are of those energies' mean size. The film is taken to be this form of the crystal, though it may grow in another, or be amorphous.", "method": "Plane-wave PAW DFT in our DFT code. rev-vdW-DF2 made the structures and vibrations, from starts that learned potentials proposed, and r²SCAN+rVV10, optB88-vdW and RPBE are single points on those structures. optB88-vdW is close kin to rev-vdW-DF2, so their agreement shows little. RPBE has no dispersion, so it binds large fragments too weakly, to the slab and to each other. A star marks what is adsorbed. Energies are electronic, with no zero-point energy unless they say so. PET-MAD ran with D3 dispersion. The slab is Rh48Si48, with its lowest 48 atoms held, in a cell of 1.58 nm² by 27.5 Å, with a dipole correction. Its k-mesh is 2×2 shifted for structures and 2×2 shifted for energies, which are extrapolated from a Gaussian smearing of 0.2 eV. Each energy had a search for lower electronic states. rev-vdW-DF2's also tested for a magnet, and the other methods have spin only where it found one. In a bond or a structure the slab's atoms are marked (s) and the layer's (l), and z is from the slab's highest atom under the layer alone. Atoms count as bonded within 1.22 times the sum of their covalent radii plus 0.1 Å, and hollows of different stacking aren't told apart. Wavenumbers are with the slab held still, so by the reduced mass the stretch of a bond to one of its atoms is too low, by up to about half where that atom is much the lighter. The layer is held still too, so the stretch of a heavy atom's bond to one of its light atoms can be several times too low. The layer's copies are spectators, and whatever the equation names is added to them. Every structure has that same count, which stay whole on the slab but are arranged anew, and its energy is taken against the layer alone, as its own search arranged it, which needn't be the lowest way. What is added can squeeze the spectators into the rest of a small cell, which can cost more than on a wide face at this coverage. Only a metal atom that is added, bare or in a complex, may bond to spectators, and not if one of its ligands is their like. Any other bond to one counts as another species, and so as another step. Whether such a layer would form, or last at a process's temperature, isn't tested here.", "the_layer_alone_in_rev-vdW-DF2": {"copies_by_their_bonds": {"P to 1 Rh": 7}}, "known_errors": ["Against 9 binding energies of H, O and small molecules on Ru, Rh and Ir, derived from measurements, the mean absolute error was 0.33 eV (29% of the mean size) in rev-vdW-DF2, 0.49 (43%) in r²SCAN+rVV10, 0.33 (29%) in optB88-vdW and 0.29 (25%) in RPBE. In rev-vdW-DF2, all of them were too strong. RPBE's error is mostly that of NH₃ and two alkanes, which it binds too weakly or not at all. In rev-vdW-DF2, 7 differences between them of over 0.2 eV (0.61 on average) were 25% off, and 100% had the right sign. So rev-vdW-DF2 missed our pass mark (0.2 eV and 25%, with differences under 50% off and 85% right in sign). Trends between faces are barely tested. No measured case had a halogen, a precursor or a large ligand, or was on Mo or a compound.", "That check is of clean faces. Among spectators only two values were checked, water's binding among O on Ru and CO's barrier to burning among O on Rh (with 0.44 of a layer, against the measured 0.5), and the mean absolute error was 0.18 eV (20% of the mean size) in rev-vdW-DF2, 0.33 (37%) in r²SCAN+rVV10, 0.18 (21%) in optB88-vdW and 0.27 (30%) in RPBE. These are too few for a pass.", "A lower arrangement may exist. A fragment that is no step's reactant has seldom had such a start.", "Of 161 random states and tops on covered faces, a search twice as long from another seed found one lower by over 0.1 eV for 29 (18%), by 1.12 eV at most, and only a higher one for 25. It found one for 1 of the 2 that had none.", "In 14 random cases with no spin in the narrower cells, VASP's r²SCAN+rVV10 gave the saddles' heights over their two ends within 0.008 eV of this program's on average (1.0% of their mean size), and 0.04 eV at worst."], "search": "The learned potential PET-MAD relaxed 56 starts, and then 32 changes to the lowest. The starts brought the free molecule down onto the layer or into a hole in it, or took its poses from the clean face, so a lower form may lie behind a barrier. Some were set aside, as a spectator broke up (7 starts); it broke up (1 start). Another learned potential relaxed the lowest again. DFT relaxed 6 of the proposed structures.", "reaction": "SiH3CH3(g) → SiH3CH3*", "its_energy_eV": {"covered": {"rev-vdW-DF2": -0.3, "r²SCAN+rVV10": -0.32, "optB88-vdW": -0.43, "RPBE": 0.16, "range": "0.59 eV, 195% of their mean size (0.13 eV without RPBE)", "signs": "differ, but only by RPBE's"}, "clean": {"rev-vdW-DF2": -0.5, "r²SCAN+rVV10": -0.58, "optB88-vdW": -0.47, "RPBE": 0.17}}, "rise_from_the_clean_face_eV": {"rev-vdW-DF2": 0.2, "r²SCAN+rVV10": 0.26, "optB88-vdW": 0.04, "RPBE": -0.01, "range": "0.27 eV, 212% of their mean size (0.22 eV without RPBE)", "signs": "too near zero to tell"}, "in_rev-vdW-DF2": {"bonded": "it lies clear of the slab", "bonded_on_the_clean_face": "Si to 1 Rh; H to 1 Rh", "bonds_to_the_slab_Å": "none, and the nearest contact is 3.37 Å", "own_bonds_Å": {"C1–H2": 1.1, "C1–H3": 1.1, "C1–H4": 1.1, "C1–Si5": 1.88, "Si5–H6": 1.49, "Si5–H7": 1.49, "Si5–H8": 1.5}, "bader_charge_e": 0.03, "bader_charges_e": {"C1": -0.71, "H2": 0.02, "H3": 0.02, "H4": 0.01, "Si5": 2.67, "H6": -0.66, "H7": -0.66, "H8": -0.66}, "work_function_eV": {"the_layer_alone": 5.37, "with_it": 5.27}, "wavenumbers_cm-1": "41 49 60 75 103 136 232 515 527 684 860 861 915 928 932 1246 1413 1415 2111 2158 2164 2953 3027 3031", "to_the_nearest_spectators_Å": ["Si5–F(l) 3.28", "Si5–F(l) 3.47", "Si5–F(l) 3.70"], "structure_Å": "C1 0.00 0.00 5.24; H2 0.75 0.70 4.84; H3 -0.98 0.49 5.19; H4 0.24 -0.18 6.30; Si5 0.01 -1.62 4.30; H6 1.34 -2.28 4.41; H7 -1.03 -2.55 4.82; H8 -0.27 -1.39 2.84; F(l) 0.52 -4.27 2.44; F(l) 2.32 0.21 2.47; F(l) -1.22 1.45 2.64"}, "notes": ["SiH3CH3* is bound differently on the clean face (Si to 1 Rh; H to 1 Rh), so the two faces' values are of unlike states."], "run_times": ["a search for a fragment's layers with the learned potential PET-MAD (144 atoms): 4,945 s on 16 vCPUs (AMD EPYC).", "anneals by molecular dynamics, and relaxations with a learned potential, and not DFT (124 atoms): 67 s on one shared H100.", "relaxations with a learned potential, and not DFT, 2 runs (124 to 132 atoms): 1 to 2 s each on one shared H100.", "rev-vdW-DF2 relaxation of a slab in our DFT code, 11 runs (124 to 132 atoms): 134 to 801 s each on 16 vCPUs (AMD EPYC, Intel Xeon).", "rev-vdW-DF2 single point on a slab in our DFT code, with a search for lower electronic states, 4 runs (124 to 132 atoms): 41 to 1,198 s each on 16 vCPUs (AMD EPYC, Intel Xeon).", "a search for a fragment's poses with the learned potential PET-MAD (104 atoms): 218 s on 16 vCPUs (AMD EPYC).", "a search for a fragment's poses among spectators with the learned potential PET-MAD (132 atoms): 689 s on 16 vCPUs (AMD EPYC).", "r²SCAN+rVV10 single point on a slab in our DFT code, with a search for lower electronic states, 2 runs (124 to 132 atoms): 209 to 258 s each on 16 vCPUs (AMD EPYC, Intel Xeon).", "optB88-vdW single point on a slab in our DFT code, with a search for lower electronic states, 2 runs (124 to 132 atoms): 46 to 152 s each on 16 vCPUs (AMD EPYC, Intel Xeon).", "RPBE single point on a slab in our DFT code, with a search for lower electronic states, 2 runs (124 to 132 atoms): 73 to 99 s each on 16 vCPUs (Intel Xeon).", "rev-vdW-DF2 force constants of an adsorbate by finite differences in our DFT code, 2 runs (132 atoms): 678 to 1,721 s each on 16 vCPUs (AMD EPYC, Intel Xeon)."]}